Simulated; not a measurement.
{"property": "migration barrier of a dopant or an impurity", "host": "CaF2", "host_structure": "fluorite-type", "guest": "K", "defect": "interstitial K", "charge": 1, "unpaired_electrons": 0, "choice_of_charge": "Only this charge was tried. It needn't be the stable one at a given Fermi level.", "definition": "The highest point of the lowest path that was found on which the guest can travel without end in at least one direction, counted from the defect's lowest form (a form is a relaxed local minimum), at a fixed charge and spin. As for diffusion in equilibrium, the path needn't pass through that form, though a guest that starts there has to get out of it first. The guest may take a host atom's site while that atom stays beside it (within 3.3 Å for the lowest form, unless the path has a lower one, and about 4.7 Å on the way, or 0.3 Å more in the larger cell). It leaves out the energy to form the defect, and any trapping at others.", "method": "Plane-wave PAW DFT in our DFT code, on the host's r²SCAN lattice, with the supercell fixed and all atoms free. Forms were relaxed from many starts and joined by climbing-image elastic bands, in r²SCAN at 420 eV, in 81 sites with one mean-value k-point. The search then went on from its low forms and hops in 324 sites with the Γ point. In all it took 72 relaxations and 62 bands in r²SCAN. r²SCAN's barrier is from single points on the deciding structures, at 520 eV with one mean-value k-point. HSE06's adds to each of those the change from r²SCAN to HSE06 in the 81-site cell, where both relaxed the forms and the bands. HSE06 had no search of its own. The barrier has no spin polarisation. Single points at 420 eV, with the searches' k-points, then tested the lowest form and the highest saddle against r²SCAN's triplet and, if that lay under 2.5 eV above, against a start with opposite spins. Warnings about magnetism can come from those. A charged cell has a uniform background, and no correction, which would nearly cancel in a barrier. There is no zero-point, thermal, spin–orbit or added dispersion term.", "known_errors": "Against measured barriers of interstitials, r²SCAN missed 13 in covalent semiconductors, mostly silicon, by 0.11 eV on average (at worst 0.75 too low); 5 of H, Li and He in TiO₂, SnO₂ and In₂O₃ by 0.42 eV on average (at worst 1.15 too low); and 10 loosely measured ones, most in nitrides, by 0.43 eV on average (at worst 1.15 too low). HSE06 did about as well. None was of a halogen or in HfO₂, ZrO₂ or Al₂O₃, and a measured barrier can include trapping or be along a harder direction. The search can miss a lower form or path. A second one, with other random starts and twice the effort, moved 3 of 97 barriers by over 0.1 eV. VASP, on the same structures, came within 0.02 eV of 18 r²SCAN barriers of closed-shell defects in hosts with a gap, on average, and 0.11 at worst.", "migration_barrier_eV": {"r2SCAN": 2.21, "HSE06": 2.21}, "r2SCAN_barrier_is_for_travel": "in all three dimensions", "directions": {"about": "These are r²SCAN's as relaxed, and those by extent count from form A. Directions and planes are in the conventional cell, and stand for their equivalents, which together may span more dimensions than one path does. All but the lowest had a lighter search, and so are upper bounds.", "r2SCAN_barriers_by_extent_of_travel_eV": {"in all three dimensions": 2.22}}, "path": {"about": "Structures and energies here are r²SCAN's as relaxed, before the final single points, and energies count from form A. A letter stands for all of a form's copies by symmetry, and a hop may be taken either way. Up to five of the lowest forms are listed, with those on the path. Other atoms than those named may lie well off their sites.", "forms": {"A": {"r2SCAN_energy_eV": 0.0, "is": "K between the sites. Nearest to the guest are 8 F at 2.41 to 2.42 Å and 6 Ca at 2.92 to 2.93 Å."}, "B": {"r2SCAN_energy_eV": 0.58, "is": "K 0.3 Å from a site of Ca, with a displaced Ca atom 2.9 Å from it. Nearest to the guest are 4 F at 2.44 Å, 4 F at 2.67 Å and 1 Ca at 2.92 Å."}, "C": {"r2SCAN_energy_eV": 1.84, "is": "K on a site of F, with a displaced F atom 4.4 Å from it. Nearest to the guest are 6 F at 2.40 to 2.52 Å and 4 Ca at 2.78 to 2.90 Å."}, "D": {"r2SCAN_energy_eV": 2.07, "is": "K on a site of F, with a displaced F atom 2.4 Å from it. Nearest to the guest are 7 F at 2.41 to 2.53 Å and 4 Ca at 2.76 to 2.83 Å."}, "E": {"r2SCAN_energy_eV": 2.26, "is": "K on a site of Ca, with a displaced F atom 2.6 Å from it. Nearest to the guest are 8 F at 2.42 to 2.71 Å and 1 Ca at 2.95 Å."}}, "hops": [{"hop": 1, "between": ["A", "C"], "largest_moves": "K by 2.4 Å, F by 2.4 Å and F by 2.2 Å", "r2SCAN_energies_along_it_eV": [0.0, 0.19, 0.63, 1.15, 1.65, 1.97, 2.22, 2.07, 1.91, 1.84], "is_the_highest": true}], "a_sequence_of_hops_that_repeats": [1, 1], "at_the_highest_saddle": "Nearest to the guest are 3 F at 2.33 to 2.36 Å, 1 F at 2.57 Å, 3 Ca at 2.71 to 2.90 Å and 2 F at 2.87 to 2.88 Å."}, "r2SCAN_as_relaxed_by_sites_in_the_supercell_eV": {"81": 2.41, "324": 2.22, "81, for the larger cell's form and saddle": 2.45}, "structures": {"about": "The cells are the host's r²SCAN ones. The atoms are those within 4.5 Å of the guest, in Å from it, as r²SCAN relaxed them. The saddle needn't lie beside the lowest form.", "space_group": "Fm-3m (225)", "conventional_cell_ang": [[5.439, 0.0, 0.0], [0.0, 5.439, 0.0], [0.0, 0.0, 5.439]], "supercell_ang": [[0.0, 0.0, 16.316], [16.316, 0.0, 0.0], [0.0, 16.316, 0.0]], "lowest_form": ["K 0.00 0.00 0.00", "F 1.39 -1.39 -1.39", "F 1.39 -1.39 1.39", "F -1.40 -1.39 1.39", "F -1.40 -1.38 -1.40", "F -1.39 1.40 1.39", "F 1.40 1.39 1.39", "F 1.39 1.40 -1.39", "F -1.40 1.40 -1.39", "Ca 0.00 -2.92 0.00", "Ca 0.00 0.01 2.92", "Ca 0.00 0.00 -2.93", "Ca -2.93 0.00 0.00", "Ca 2.93 0.00 0.00", "Ca 0.00 2.93 0.00"], "highest_saddle": ["K 0.00 0.00 0.00", "F 0.80 -1.82 1.21", "F 0.39 1.01 -2.07", "F -2.03 0.71 0.98", "F 0.63 -1.73 -1.79", "Ca -0.99 2.41 -0.76", "Ca 2.45 -1.25 -0.52", "F 0.56 2.69 0.81", "F -2.16 0.73 -1.76", "Ca -0.87 -0.92 2.60", "F -1.93 -2.02 0.91", "F 3.00 0.50 0.87", "F -2.01 -2.02 -1.80", "Ca -0.75 -0.67 -3.30", "F 0.61 0.60 3.36", "Ca -0.56 -3.50 -0.48", "Ca -3.47 -0.73 -0.47", "Ca 2.09 2.03 2.35", "F 3.28 0.48 -1.84", "F 1.92 -3.41 -0.44", "F 0.55 3.58 -1.86", "F -2.16 3.47 0.82", "F -2.14 0.58 3.69", "Ca 1.99 1.99 -3.28", "F 0.57 -2.16 3.77", "F 3.67 -2.22 1.01"]}, "warnings_in_any_run_including_those_set_aside": {"cutoff_below_recommended": "The cutoff of 420 eV is below the recommended 500 eV.", "neb_end_point": "The first end point is at least 1.735 eV higher than another geometry on the same side of the energy maximum, so the barrier from this end point is underestimated.", "lost_moment": "An atom or the cell lost its initial magnetic moment."}, "run_times": ["a first look at one charge, with several r²SCAN relaxations side by side, in our DFT code (82 atoms): 122 s on 16 vCPUs (AMD EPYC).", "a stretch of the search, which is many r²SCAN relaxations and elastic bands, in our DFT code, 2 runs (82 to 325 atoms): 4,616 to 5,233 s each on 16 vCPUs (AMD EPYC).", "r²SCAN single point, in our DFT code, 2 runs (82 atoms): 19 to 26 s each on 16 vCPUs (AMD EPYC).", "r²SCAN single point, at the higher cutoff and on the finer mesh, in our DFT code, 4 runs (325 atoms): 152 to 261 s each on 16 vCPUs (AMD EPYC, Intel Xeon).", "relaxations in r²SCAN and then in HSE06, in our DFT code (82 atoms): 62 s on 16 vCPUs (AMD EPYC).", "elastic bands in r²SCAN and then in HSE06, with their ends' relaxations, in our DFT code, 3 runs (82 atoms): 303 to 430 s each on 16 vCPUs (AMD EPYC).", "HSE06 single point, in our DFT code (82 atoms): 47 s on 16 vCPUs (AMD EPYC).", "r²SCAN single points that test a closed shell against spin-polarised states, in our DFT code, 3 runs (82 to 325 atoms): 45 to 424 s each on 16 vCPUs (AMD EPYC)."]}